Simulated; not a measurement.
{"subject": "InAs with Si on 3.12% of the In sites (5.6×10²⁰ cm⁻³)", "series": ["Dopants on 3.12% of the In sites of InAs (5.6×10²⁰ cm⁻³)", "Si on In in InAs"], "host": {"name": "InAs", "space_group": "F-43m", "conventional_vectors_ang": {"a": [6.082, 0.0, 0.0], "b": [0.0, 6.082, 0.0], "c": [0.0, 0.0, 6.082]}, "about": "Its lattice was relaxed beforehand in our DFT code, with r²SCAN+rVV10.", "conduction_edge_at": "Γ", "valence_edge_at": "Γ"}, "cell": {"about": "One neutral dopant in a periodic cell with the undoped lattice, so the dopants form an ordered array, all of them substitutional, with no pairs, clusters or compensating defects. It doesn't show whether so much can be dissolved, or how much of it would be active in a real sample. In particular, one neutral dopant can't form a negative DX centre by taking another's electron.", "formula": "In31As32Si", "nearest_dopants_apart_ang": 12.2, "vectors_ang": [[12.165, 0.0, 0.0], [0.0, 12.165, 0.0], [0.0, 0.0, 12.165]]}, "structure": {"method": "r²SCAN in VASP 6.6.1 (our patched build), on a k-mesh of 3×3×3, through Γ, with our own optimiser. PBEsol first relaxed 6 starts with no symmetry in a cell of 64 atoms: the dopant on its site, with its neighbours moved out or in, with a bond broken in either of two ways, and shaken. r²SCAN then relaxed the lowest few there, each with the symmetry that it nearly had, and the best once more with no symmetry and a bond stretched. A form with less symmetry is taken only if it's lower by about 0.03 eV. In r²SCAN, a dopant whose valence differs from the replaced atom's began with a moment, and unless one is given lost it, or was lower without it. A hybrid's own relaxation, which wasn't run, might trap a carrier that this leaves free.", "site": "In site, beside 4 As", "point_group": "-43m", "keeps_the_site's_symmetry": true, "dopant's_move_ang": 0.0, "bonds_ang": ["As 2.418", "As 2.418", "As 2.418", "As 2.418"], "the_replaced_atom's_bonds_ang": ["As 2.634", "As 2.634", "As 2.634", "As 2.634"], "atoms_near_the_dopant_ang": ["Si 0.000 0.000 0.000", "As 1.396 1.396 1.396", "As 1.396 -1.396 -1.396", "As -1.396 1.396 -1.396", "As -1.396 -1.396 1.396"]}, "lattice_strain": {"method": "r²SCAN in VASP 6.6.1 (our patched build): the doped cell's stress, less the undoped cell's and corrected for the plane waves' cutoff and the forces left on its atoms, over the host's stiffness. This is the strain that would free the cell, to first order, averaged over the dopant's orientations. It includes the free carriers' own effect. The bands below are at the undoped lattice, and the gap's further change is the undoped host's under this strain, in r²SCAN.", "known_error": "Against measured lattices, for 17 dopants in Si, Ge, diamond, GaAs, GaSb and two oxides, the median error in the strain over the dopants' density was 0.25 Å³, or 9%, with every sign right, which passed our check. In those oxides, Nb's in SrTiO₃ was 1% too large, and Sn's in In₂O₃ 37% too small. It has no layered host. ", "mean_linear_strain_percent": -0.133, "linear_strain_over_the_dopants'_density_ang3": -2.39, "gap's_further_change_eV": 0.022}, "bands": {"method": "Each method is a self-consistent run in VASP 6.6.1 (our patched build) on the structure above, with a Gaussian smearing of 0.08 eV and no spin–orbit coupling. Our own script unfolds its orbitals by projecting them on the host's Bloch states. A doped cell's band edge is where most of the weight of the host's edge state has gone, so the dopant's own states may lie in the gap beyond it. Where the dopant splits degenerate states, an edge or valley is the mean of those that fold onto one k-point of the cell. Changes are from the same cell with no dopant, and an edge's own shift is against the mean potential at the cores of the host's atoms beyond the dopant's neighbours. A share on an atom is that of the weight within all the atoms' spheres. Carriers count as free where over half of their orbital (or 35%, if that gives a whole number of them) lies on the host's few states nearest the edge, or nearly all on its nearest dozen, and the edge itself holds some. Two filled orbitals that share one such state evenly count as one. The plane waves reach 330 eV, with the PAW files As_GW, In_d_GW and Si_GW. The undoped host's Fermi surface for that many carriers comes from fine k-meshes of its primitive cell, in the same method, at 0 K, and gives the rigid bands' values. The unfolded band's shift and slope at 4 pairs of k-points then give the values with the dopant, and those with the same carriers in a uniform background in its place. Those points lie away from the array's Bragg planes, on HSE06's surface for the nearest of 0.5, 1, 2 or 3 carriers in the cell. An ordered array also slows an orbital just by mixing in the host's states that it folds nearby, as a random alloy wouldn't. So the slope is divided by that which the same mixture of up to 14 of the nearest would have in the rigid bands. The Fermi level and the edges keep the array's repulsion between those states, except among nearly level ones, whose mean is taken. The optical mass is ne²/ε₀ωp², with ωp unscreened, so a measured plasma edge lies lower by about √ε∞. It has no enhancement by phonons. None of these functionals has the carriers' dynamical screening, which narrows a real doped crystal's gap, and only the hybrid has part of their exchange. The absorption edge is the lowest vertical transition that the carriers don't block, whether or not it's allowed, with no excitons or band tails. The band that holds no carriers is taken to shift as its edge does. The array folds host states near the conduction edge onto each other, and the dopant's self-consistent potential mixes them. The scattering potential is the root-mean-square matrix element between those that first become nearly level, about 1.27 eV from the edge and 0.90 Å⁻¹ apart, times the cell's volume. Where a second band is nearly level at the same wavevector, the mean includes the element with it too, which may be zero by symmetry. In the Born approximation the rate of scattering between them goes as its square. It isn't a mobility, and says nothing of scattering between other states. It's left out where the dopant mixes them strongly with further levels.", "known_error": "The masses missed our check against measured plasma energies: for 10 pairs of host and dopant, HSE06's median error was 32%, and the meta-GGAs' 19 to 34%. In HSE06, Mo in In₂O₃ got no mass, and counts as a miss. P in Ge was within 1%, Sn in In₂O₃ about 10% too light, C in GaAs 45% too heavy, and Nb in SrTiO₃ 65% too light. Two labs' masses for Al in ZnO themselves differ by a factor of 1.8. The rise of the absorption edge, or of the Fermi level over the valence edge, missed our check: for 10 donors in oxides and GaN, HSE06's was always above the measured one, by a median of 0.24 eV, or 82%, and the meta-GGAs' by 0.23 to 0.29 eV. It had the right order in 39 of the 41 pairs of one lab's samples that differ by over 0.05 eV. The gap's narrowing by carriers missed our check: for Si in β-Ga₂O₃ and Zn in GaAs, HSE06 gave only about 12% of that inferred from measurements, and the meta-GGAs about 5%. In our tests on F in ZnO and Al in Si, a cutoff of 620 eV with finer grids moved the meta-GGAs' change of gap, Fermi level and mass by at most 1%. For Al in 54 atoms of Si, a finer k-mesh moved HSE06's by 3%, 1% and under 1%. The array's shape matters. For 147 dopants in two shapes of cell, scaled to one concentration, r²SCAN's change of gap differed by a median of 0.012 eV (28% of it), and for one in ten by over 0.04 eV, or more than its own size. Between two shapes of cell, for 120 donors and acceptors in r²SCAN, the dopant's effect on the Fermi level differed by a median of 0.006 eV (2% of its depth), and for one in ten by over 0.04 eV (9%). Its effect on the mass differed by under 4% of the mass for nine in ten. ", "HSE06, a screened hybrid": {"k_mesh": "2×2×2, shifted off Γ", "spin": "It was run without spin.", "outcome": "Each dopant gives 1 free electron to the host's conduction band, or 5.6×10²⁰ cm⁻³.", "undoped_gap_eV": 0.381, "gap_change_eV": -0.09, "conduction_edge": {"shift_eV": -0.147, "weight_kept_percent": 95, "on_the_dopant_percent": 2.3}, "valence_edge": {"shift_eV": -0.058, "weight_kept_percent": 97, "on_the_dopant_percent": 0.3}, "free_electrons": {"with_the_dopant": {"fermi_level_above_the_conduction_edge_eV": 1.377, "fermi_level_above_the_valence_edge_eV": 1.668, "absorption_edge's_rise_eV": 1.373, "optical_mass_in_electron_masses": 0.235, "unscreened_plasma_energy_eV": 1.81}, "undoped_in_a_uniform_background": {"gap_change_eV": -0.036, "fermi_level_above_the_conduction_edge_eV": 1.378, "absorption_edge's_rise_eV": 1.428, "optical_mass_in_electron_masses": 0.227, "unscreened_plasma_energy_eV": 1.84}, "undoped_with_rigid_bands": {"fermi_level_above_the_conduction_edge_eV": 1.359, "absorption_edge's_rise_eV": 1.445, "optical_mass_in_electron_masses": 0.228, "unscreened_plasma_energy_eV": 1.83, "states_at_the_fermi_level_per_eV_cm3": 3e+21}}, "band_at_the_fermi_surface": {"slope_over_the_undoped_band's": 0.97, "at_each_pair_of_k_points": [0.97, 0.97, 0.97, 0.98], "with_only_the_seven_nearest_put_down_to_the_array": 0.96, "with_the_array's_own_slowing": 0.95, "weight_kept_percent": 81, "on_the_dopant_percent": 2.8, "mostly_in_its_shell": "s", "on_the_replaced_atom_when_undoped_percent": 1.9}, "scattering_potential_for_electrons_eV_ang3": 200.0, "notes": ["The dopant's effect on the Fermi level's depth is uncertain, as another method's note shows."]}, "r²SCAN, a meta-GGA": {"k_mesh": "6×6×6, shifted off Γ", "spin": "It was run without spin.", "outcome": "Each dopant gives 1 free electron to the host's conduction band, or 5.6×10²⁰ cm⁻³.", "gap_change_eV": -0.064, "conduction_edge": {"shift_eV": -0.12, "weight_kept_percent": 95, "on_the_dopant_percent": 2.1}, "valence_edge": {"shift_eV": -0.057, "weight_kept_percent": 97, "on_the_dopant_percent": 0.3}, "free_electrons": {"with_the_dopant": {"fermi_level_above_the_conduction_edge_eV": 1.315, "fermi_level_above_the_valence_edge_eV": 1.38, "absorption_edge's_rise_eV": 1.33, "optical_mass_in_electron_masses": 0.245, "unscreened_plasma_energy_eV": 1.77}, "undoped_in_a_uniform_background": {"gap_change_eV": -0.008, "fermi_level_above_the_conduction_edge_eV": 1.312, "absorption_edge's_rise_eV": 1.382, "optical_mass_in_electron_masses": 0.235, "unscreened_plasma_energy_eV": 1.81}, "undoped_with_rigid_bands": {"fermi_level_above_the_conduction_edge_eV": 1.313, "absorption_edge's_rise_eV": 1.392, "optical_mass_in_electron_masses": 0.236, "unscreened_plasma_energy_eV": 1.8, "states_at_the_fermi_level_per_eV_cm3": 3.1e+21}, "rigid_bands'_change_with_spin_orbit_coupling": {"fermi_level's_depth_eV": -0.003, "optical_mass_percent": 0}}, "band_at_the_fermi_surface": {"slope_over_the_undoped_band's": 0.96, "at_each_pair_of_k_points": [0.96, 0.95, 0.95, 0.98], "with_only_the_seven_nearest_put_down_to_the_array": 0.95, "with_the_array's_own_slowing": 0.94, "weight_kept_percent": 78, "on_the_dopant_percent": 2.6, "mostly_in_its_shell": "s", "on_the_replaced_atom_when_undoped_percent": 2.0}, "scattering_potential_for_electrons_eV_ang3": 190.0, "notes": ["The dopant's effect on the Fermi level's depth is uncertain, as another method's note shows."]}, "TASK, a meta-GGA made for band gaps": {"k_mesh": "6×6×6, shifted off Γ", "spin": "It was run without spin.", "outcome": "Each dopant gives 1 free electron to the host's conduction band, or 5.6×10²⁰ cm⁻³.", "gap_change_eV": -0.078, "conduction_edge": {"shift_eV": -0.137, "weight_kept_percent": 95, "on_the_dopant_percent": 2.6}, "valence_edge": {"shift_eV": -0.059, "weight_kept_percent": 97, "on_the_dopant_percent": 0.3}, "free_electrons": {"with_the_dopant": {"fermi_level_above_the_conduction_edge_eV": 1.256, "fermi_level_above_the_valence_edge_eV": 1.832, "absorption_edge's_rise_eV": 1.271, "optical_mass_in_electron_masses": 0.271, "unscreened_plasma_energy_eV": 1.68}, "undoped_in_a_uniform_background": {"gap_change_eV": -0.019, "fermi_level_above_the_conduction_edge_eV": 1.258, "absorption_edge's_rise_eV": 1.331, "optical_mass_in_electron_masses": 0.26, "unscreened_plasma_energy_eV": 1.72}, "undoped_with_rigid_bands": {"fermi_level_above_the_conduction_edge_eV": 1.256, "absorption_edge's_rise_eV": 1.348, "optical_mass_in_electron_masses": 0.261, "unscreened_plasma_energy_eV": 1.71, "states_at_the_fermi_level_per_eV_cm3": 3.1e+21}}, "band_at_the_fermi_surface": {"slope_over_the_undoped_band's": 0.96, "at_each_pair_of_k_points": [0.96, 0.95, 0.95, 0.98], "with_only_the_seven_nearest_put_down_to_the_array": 0.95, "with_the_array's_own_slowing": 0.94, "weight_kept_percent": 84, "on_the_dopant_percent": 2.9, "mostly_in_its_shell": "s", "on_the_replaced_atom_when_undoped_percent": 1.8}, "scattering_potential_for_electrons_eV_ang3": 210.0, "notes": ["The dopant's effect on the Fermi level's depth is uncertain. Against the uniform background it's -0.00 eV by the sampled k-points, but -0.03 eV by the two cells' own k-meshes, of a depth of 1.26 eV."]}, "LAK, a meta-GGA made for gaps and bonding": {"k_mesh": "6×6×6, shifted off Γ", "spin": "It was run without spin.", "outcome": "Each dopant gives 1 free electron to the host's conduction band, or 5.6×10²⁰ cm⁻³.", "gap_change_eV": -0.081, "conduction_edge": {"shift_eV": -0.134, "weight_kept_percent": 94, "on_the_dopant_percent": 2.6}, "valence_edge": {"shift_eV": -0.052, "weight_kept_percent": 97, "on_the_dopant_percent": 0.3}, "free_electrons": {"with_the_dopant": {"fermi_level_above_the_conduction_edge_eV": 1.185, "fermi_level_above_the_valence_edge_eV": 1.692, "absorption_edge's_rise_eV": 1.184, "optical_mass_in_electron_masses": 0.261, "unscreened_plasma_energy_eV": 1.71}, "undoped_in_a_uniform_background": {"gap_change_eV": -0.007, "fermi_level_above_the_conduction_edge_eV": 1.182, "absorption_edge's_rise_eV": 1.255, "optical_mass_in_electron_masses": 0.249, "unscreened_plasma_energy_eV": 1.75}, "undoped_with_rigid_bands": {"fermi_level_above_the_conduction_edge_eV": 1.183, "absorption_edge's_rise_eV": 1.263, "optical_mass_in_electron_masses": 0.25, "unscreened_plasma_energy_eV": 1.75, "states_at_the_fermi_level_per_eV_cm3": 3.2e+21}}, "band_at_the_fermi_surface": {"slope_over_the_undoped_band's": 0.96, "at_each_pair_of_k_points": [0.95, 0.95, 0.95, 0.97], "with_only_the_seven_nearest_put_down_to_the_array": 0.94, "with_the_array's_own_slowing": 0.92, "weight_kept_percent": 75, "on_the_dopant_percent": 3.1, "mostly_in_its_shell": "s", "on_the_replaced_atom_when_undoped_percent": 1.9}, "scattering_potential_for_electrons_eV_ang3": 220.0, "notes": ["The dopant's effect on the Fermi level's depth is uncertain. Against the uniform background it's +0.00 eV by the sampled k-points, but -0.03 eV by the two cells' own k-meshes, of a depth of 1.19 eV."]}}, "run_times": ["PBEsol relaxation of a doped cell in VASP, 6 runs (64 atoms): 215 to 490 s each on 8 vCPUs (AMD EPYC, Intel Xeon).", "r²SCAN relaxation of a doped cell in VASP, 3 runs (64 atoms): 662 to 2,974 s each on 32 vCPUs (AMD EPYC, Intel Xeon).", "r²SCAN bands of the doped cell in VASP (64 atoms): 766 s on 32 vCPUs (AMD EPYC).", "r²SCAN stress of the doped cell in VASP (64 atoms): 1,214 s on 32 vCPUs (AMD EPYC).", "r²SCAN stress of the undoped cell in VASP (64 atoms): 1,193 s on 32 vCPUs (AMD EPYC).", "r²SCAN bands of the undoped cell in VASP (64 atoms): 890 s on 32 vCPUs (AMD EPYC).", "r²SCAN bands of the undoped cell with carriers in a uniform background in VASP (64 atoms): 1,893 s on 32 vCPUs (AMD EPYC).", "TASK bands of the doped cell in VASP (64 atoms): 677 s on 32 vCPUs (AMD EPYC).", "TASK bands of the undoped cell in VASP (64 atoms): 1,438 s on 32 vCPUs (AMD EPYC).", "TASK bands of the undoped cell with carriers in a uniform background in VASP (64 atoms): 1,495 s on 32 vCPUs (Intel Xeon).", "LAK bands of the doped cell in VASP (64 atoms): 975 s on 32 vCPUs (AMD EPYC).", "LAK bands of the undoped cell in VASP (64 atoms): 1,113 s on 32 vCPUs (AMD EPYC).", "LAK bands of the undoped cell with carriers in a uniform background in VASP (64 atoms): 1,291 s on 32 vCPUs (AMD EPYC).", "HSE06 bands of the doped cell in VASP (64 atoms): 6,146 s on 32 vCPUs (Intel Xeon).", "HSE06 bands of the undoped cell in VASP (64 atoms): 6,549 s on 32 vCPUs (AMD EPYC).", "HSE06 bands of the undoped cell with carriers in a uniform background in VASP (64 atoms): 8,968 s on 32 vCPUs (AMD EPYC)."]}